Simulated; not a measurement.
{"formula": "SrCoSi2", "space_group": "R-3m", "property": "magnetic ground state among collinear orders", "method": {"name": "r²SCAN", "program": "dft", "known_error": "On metals of V to Ni other than oxides and halides in our tests, it told rightly whether a magnet has a net moment or is an antiferromagnet in 82 of 96, made strong magnets' net moments 14% too large on average, and gave moments to 13 of 22 that have no magnetic order. Its competing phases and elements may have used any of our builds. Put on one zero, their energies agreed within 0.13 meV per atom in nine of ten, but about one magnetic run in fifty ended in another state."}, "notes": ["The moments are spins alone, and a site's is that within a sphere whose radius is about 0.4 of its atom's shortest bond.", "Moments that are too large can reverse the polarisation's sign, as they do in iron.", "r²SCAN puts the magnetic metals Cr, Fe and Co too low in energy beside many of their compounds, so one that has been made can seem unstable, most of all where that element is among its competing phases.", "In our tests r²SCAN made most magnetic metals' net moments too large, a few by over half. A weak moment can be several times too large, and even a large one may not be real."], "caution": "Some of these results are doubtful; see the notes after them.", "structure": {"cell": {"a": 3.914, "c": 16.909}, "sites": [["Sr", "3a", 0, 0, 0], ["Co", "3b", 0, 0, 0.5], ["Si", "6c", 0, 0, 0.2005]], "relaxed_in": "r²SCAN", "starting_structure": "a calculated one from the Alexandria database"}, "values": {"magnetic_order": "ferromagnetic", "kind_of_order_is_decided_in_this_method": false, "net_moment_μB_per_formula_unit": 0.89, "magnetisation_T": 0.14, "site_moments_μB": {"Sr": 0.03, "Co": 0.77}, "spin_polarisation_at_fermi_level_percent": -39, "list_of_orders": [{"order": "parallel spins", "energy_meV_per_magnetic_atom": 0}, {"order": "spins opposed in none of the Co–Co pairs at 3.91 Å and all at 6.07 Å", "energy_meV_per_magnetic_atom": 4.5}, {"order": "spins opposed in 1/3 of the Co–Co pairs at 3.91 Å and 1/3 at 6.07 Å (0.5 μB on Co)", "energy_meV_per_magnetic_atom": 41}, {"order": "spins opposed in 2/3 of the Co–Co pairs at 3.91 Å and 1/3 at 6.07 Å (0.3 μB on Co)", "energy_meV_per_magnetic_atom": 53}]}, "ground_state": {"method": "r²SCAN", "program": "dft", "energy_above_hull_meV_per_atom": 58}, "notes_on_the_results": {"notes": ["By their coarse meshes of k-points, the list's energies can be several meV off.", "The polarisation is averaged over about 0.1 eV, and is negative since it favours the minority spin.", "The magnetic order is undecided, since the lowest states are too close to rank with confidence. One of them has opposed spins and no net moment, and the values are for another.", "This is the lowest state found from seven collinear starts. The list's distances and energies, per Co, are from rougher runs with fewer k-points, on the structure relaxed from parallel spins. With the two compared states relaxed and with the full k-points, the best other state lies 0.8 meV per Co higher. The list leaves out the state without moments, which lies at +54."]}}